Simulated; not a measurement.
{"formula": "YCu5", "space_group": "P6/mmm", "property": "phonon-limited electrical resistivity", "method": {"name": "Harmonic phonons and their coupling to the electrons by linear response in r²SCAN, without spin–orbit coupling, and then the Boltzmann equation, whose result our own script scales to the converged plasma energy", "program": "dft", "known_error": "In our tests it gave 0.35 to 1.6 times the measured resistivities of 37 compounds, and typically 0.85 times."}, "notes": ["The mesh of phonons stands for a supercell 12 Å wide. The electrons' smearing of 0.4 eV, with which the phonons were calculated, can hide a weak charge-density wave. For the sums over the Fermi surface, the phonons and their coupling were interpolated onto a much denser mesh.", "The resistivity that is given without an axis is the inverse of the conductivity's mean over directions, the mean free path is a mean too, and the plasma energy a root mean square.", "In our tests on 20 superconductors, λ in r²SCAN was typically 1.5 times the value inferred from experiment."], "caution": "Some of these results are doubtful; see the notes after them.", "values": {"resistivity_300K_microohm_cm": 8.6, "resistivity_by_axis_300K_microohm_cm": {"a": 12, "c": 5.5}, "resistivity_rise_300K_percent_per_K": 0.35, "resistivity_77K_microohm_cm": 1.5, "resistivity_of_8nm_wire_along_best_of_three_axes_300K_microohm_cm": 11, "current_weighted_mean_free_path_300K_nm": 12, "drude_lifetime_300K_fs": 15, "electronic_thermal_conductivity_by_wiedemann_franz_300K_W_per_m_K": 85, "plasma_energy_eV": 6.1, "plasma_energy_by_axis_eV": {"a": 4.9, "c": 7.9}, "root_mean_square_fermi_speed_1e6_m_per_s": 0.71, "states_of_both_spins_at_fermi_level_per_eV_per_atom": 0.41, "electron_phonon_coupling_lambda": 0.25, "transport_electron_phonon_coupling": 0.27, "phonon_energy_below_which_half_of_the_transport_coupling_lies_meV": 13, "phonon_energy_below_which_half_of_the_resistivity_at_77K_lies_meV": 12}, "structure": {"cell": {"a": 4.998, "c": 4.033}, "sites": [["Y", "1a", 0, 0, 0], ["Cu", "2c", "1/3", "2/3", 0], ["Cu", "3g", 0.5, 0, 0.5]], "relaxed_in": "r²SCAN", "starting_structure": "a measured one from the Crystallography Open Database"}, "ground_state": {"method": "r²SCAN", "program": "dft", "energy_above_hull_meV_per_atom": 0, "magnetic_order": "none"}, "notes_on_the_results": {"notes": ["The density of states is averaged over much less than 0.1 eV, and a mean over that range differs from it.", "In μΩ cm, the resistivity is 1207 times the transport coupling, λ_tr, over the square of the plasma energy in eV, times 0.97 for how fully 300 K excites the phonons, and times 1.01 for the rest: the current favours the states that scatter least, and the bands change within kT of the Fermi level. The rise with temperature and the value at 77 K are by Ziman's formula, which at 77 K lay 10 to 80% above the full Boltzmann equation in our tests.", "The wire is a square one along c, the best of three directions at right angles, whose walls scatter every electron diffusely. Wires in other directions may differ: in our two tests on cubic metals, they gave up to 7% more in NiAl, and about twice as much in ReO₃.", "The mean free path isn't scaled to the converged plasma energy, and its convergence with the mesh for the Fermi surface wasn't checked. With an eighth of the points on the mesh for the Fermi surface, the resistivity comes out within 1%, and the wire's differs by under 1%. The full mesh's density of states is within 3% of the converged one. The phonons' own mesh wasn't refined. The phonons were calculated directly at none of the wavevectors that would double the primitive cell, so an instability there could be missed.", "The remaining notes are on the crystal's structure and ground state.", "Learned potentials relaxed some other structures of this formula and put them higher, and DFT didn't calculate them, so one may still be lower."]}, "run_times": {"this_property": ["r²SCAN single point, 2 runs (6 atoms): 4 s (150 k-points) and 10 s (1,200 k-points) on 4 vCPUs (AMD EPYC).", "r²SCAN relaxation (6 atoms, 576 k-points, 2 steps): 9 s on 4 vCPUs (AMD EPYC).", "r²SCAN DFPT electron–phonon coupling with its ground state, Boltzmann resistivity and Eliashberg equations (6 atoms, 9×9×9 k-mesh, 3×3×3 q-mesh, 20×20×20 fine k- and q-mesh): 6.6 min on 60 vCPUs (Intel Xeon).", "Together these used 6.6 vCPU-hours."]}}